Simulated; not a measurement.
{"formula": "EuCo2Al9", "space_group": "P6/mmm", "property": "surface energy and work function", "of": {"face": "(1 1 -2 0)", "terminations": ["2 Al, with 2 Al at 0.56 Å and EuCo2Al3 at 1.96 Å beneath it as cut", "2 Al, with EuCo2Al3 at 1.40 Å beneath it as cut"]}, "method": {"name": "r²SCAN on a slab", "program": "dft", "known_error": "In our r²SCAN tests on four faces of Fe and Ni, work functions were 0.25 to 1.0 eV too low, and Fe's mean surface energy matched measurement; other magnets' are untested."}, "notes": ["The slab was started in the crystal's magnetic order, and no other was tried at the face.", "The surface stress is rough: in our test on one face of a metal, it went from 0.8 to 1.9 N/m with the mesh and the thickness.", "The moments are sizes, for each element's outermost atoms, however deep those lie. Each is within a sphere whose radius is about 0.4 of its atom's shortest bond, so a change in that bond at the face changes the value by that alone.", "The cut breaks 22.8 Al–Al (2.80 to 2.90 Å), 15.2 Eu–Al (3.49 Å) and 3.8 Co–Al (2.26 Å) bonds per nm², for the two new faces together.", "The slab's two sides differ, so its energy and stress are their means, and any pair of numbers is in the order of the terminations.", "The slab is bare and stoichiometric. A learned potential (PET-OMat) chose its cut and starting positions, from which r²SCAN relaxed it, with its middle held. A reconstruction may have been missed, and no other thickness was tried.", "The remaining notes are on the crystal's structure and ground state.", "r²SCAN puts Eu's filled 4f levels too high, which narrows the gap of a compound of divalent Eu or closes it, and its volume can be 5% too small.", "r²SCAN can choose the wrong magnetic order in a metal."], "caution": "The crystal's structure or ground state is in some doubt; see the notes after the results.", "values": {"mean_surface_energy_J_per_m2": 1.53, "work_function_eV": [4.22, 3.82], "mean_tensile_surface_stress_averaged_over_directions_N_per_m": 0.8, "outer_atoms_move_out_from_slab_middle_A": [{"Al": -0.15}, {"Al": -0.14}], "moment_within_spheres_of_topmost_atoms_μB": [{"Eu": 6.91}, {"Eu": 6.93}], "their_moment_within_spheres_in_the_crystal_μB": [{"Eu": 6.92}, {"Eu": 6.92}]}, "structure": {"cell": {"a": 7.818, "c": 3.882}, "sites": [["Eu", "1a", 0, 0, 0], ["Co", "2c", "1/3", "2/3", 0], ["Al", "3f", 0.5, 0, 0], ["Al", "6m", 0.2141, 0.4282, 0.5]], "relaxed_in": "r²SCAN", "starting_structure": "a measured one from the Crystallography Open Database", "slab": {"atoms": 36, "thickness_A": 11.7, "surface_cell": {"a": 3.88, "b": 13.54, "gamma": 90.0}}}, "ground_state": {"method": "r²SCAN", "program": "dft", "energy_above_hull_meV_per_atom": 0, "magnetic_order": "ferromagnetic", "kind_of_order_is_decided_in_this_method": false}, "notes_on_the_results": {"notes": ["Another cut of this face gives 1.52 J/m².", "The remaining notes are on the crystal's structure and ground state.", "The magnetic order is undecided, since the lowest states are too close to rank with confidence."]}, "run_times": {"this_property": ["The learned potential PET-OMat, first guess at the structure, which DFT may not use (12 atoms): 7 s on 4 vCPUs (AMD EPYC).", "The learned potential PET-OMat, screening and relaxations of candidate slabs, 3 runs (at most 96 atoms): from 70 s (1 face) to 3.1 min (9 faces) on 16 vCPUs (AMD EPYC), summing to 5.9 min.", "r²SCAN relaxation in a fixed cell, 5 runs (spin-polarised, cell with vacuum): from 82 s (36 atoms, 25 k-points, 5 steps) to 4.0 min (48 atoms, 30 k-points, 5 steps) on 16 vCPUs (Intel Xeon), summing to 12 min.", "r²SCAN single point, 9 runs (spin-polarised): from 12 s (12 atoms, 833 k-points) to 4.5 min (48 atoms, 56 k-points, cell with vacuum) on 16 vCPUs (Intel Xeon), summing to 19 min.", "Together these used 10 vCPU-hours.", "These runs were for 5 cuts of its faces together."]}}